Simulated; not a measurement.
{"step": "SiHN(C(CH3)(NCH3))(CH3)* → Me-amd* + SiH*", "abbreviations": {"Me-amd": "N,N'-dimethylacetamidinate, C4H9N2"}, "face": "NiSi(010)", "about": "Part of a network of reactions for the thermal atomic layer deposition of NiSi on itself. The slab was cut from the crystal at rev-vdW-DF2's lattice (a = 5.156, b = 3.364, c = 5.600 Å), and is 6.7 Å thick, with its lowest 40% of atoms held and Ni and Si outermost. In rev-vdW-DF2 its surface energy is 16% above that of the lowest face that was tried, (111), at chemical potentials midway between those of the film's equilibria with its two neighbouring solids. In rev-vdW-DF2's tests of this slab with Cl, CO and an adatom, a finer k-mesh than the energies' moved an energy of adsorption by up to 0.01 eV (0.9%), a wider cell (where the site was the same) by 0.05 eV (3.9%), and more held layers by 0.03 eV (2.3%), where the percentages are of those energies' mean size. Large adsorbates in the wide cell also shift the top atoms sideways, by up to 0.5 Å, which those tests don't cover. ", "method": "Plane-wave PAW DFT in our DFT code. rev-vdW-DF2 made the structures and vibrations, from starts that learned potentials proposed, and r²SCAN+rVV10, optB88-vdW and RPBE are single points on those structures. optB88-vdW is close kin to rev-vdW-DF2, so their agreement shows little, and RPBE has no dispersion, so it binds large fragments too weakly. A star marks what is adsorbed. Each fragment is alone in its cell on a clean face, where a film that grows is crowded and rough. Energies are electronic, with no zero-point energy unless they say so. The slab is Ni40Si40, with its lowest 32 atoms held, in a cell of 1.16 nm² by 25 Å, with a dipole correction. Its k-mesh is 2×2 shifted for structures and 3×3 shifted for energies, which are extrapolated from a Gaussian smearing of 0.2 eV. Each energy had a search for lower electronic states. rev-vdW-DF2's also tested for a magnet, and the other methods have spin only where it found one. Wavenumbers are with the slab held still, so by the reduced mass the stretch of a bond to one of its atoms is too low, by up to about half where that atom is much the lighter. Reactants and products are each at their lowest found, and apart, from runs that aren't among those timed here. Atoms count as bonded within 1.22 times the sum of their covalent radii plus 0.1 Å, and hollows of different stacking aren't told apart.", "search": "The learned potential PET-MAD began 18 scans and 40 guesses with the bonds half made, and refined the lowest, which it also tried at 24 other places. Another learned potential climbed from 32 copies of the lowest tops. DFT tried 4 of the lowest paths, and a lower one may exist. Moves between sites and conformers are taken to be faster than the step. One calculator jumped between all these structures, which is the likely cause of any warning on its trajectory's energy.", "known_errors": ["Against 15 barriers of small molecules on Ru, Rh, Ir and NiAl, derived from measurements (three are those of functionals that match molecular beams, one of them RPBE), the mean absolute error was 0.41 eV (46% of the mean size) in rev-vdW-DF2, 0.50 (55%) in r²SCAN+rVV10, 0.35 (39%) in optB88-vdW and 0.16 (18%) in RPBE. On average rev-vdW-DF2 put the 7 from the gas 0.56 eV (77%) too low, the 5 splittings on the surface 0.29 eV (31%) too low and the 3 recombinations 0.28 eV (22%) too high. In rev-vdW-DF2, 29 differences between them of over 0.2 eV (0.87 on average) were 58% off, and 86% had the right sign. So rev-vdW-DF2 missed our pass mark (0.2 eV and 25%, with differences under 50% off and 85% right in sign). RPBE met it. Trends between faces are barely tested. No measured case had a halogen, a precursor or a large ligand, or was on Mo or a silicide.", "A random 162 steps were searched again on PET-MAD alone, about three times as hard and from another seed. In rev-vdW-DF2 its top was over 0.1 eV lower (about 14% of a typical barrier) in 24, and that much higher in 11. Only 10 of the lower ones were converged saddles that lead to the products, and those were at most 0.5 eV lower.", "As a test of the program alone, VASP made r²SCAN+rVV10 single points on the same structures for 1099 steps of smaller fragments without spin. Its barriers differed from our DFT code's by a mean 0.004 eV (0.6% of their mean size), and by at most 0.03."], "outcome": "The top is a saddle that was converged on DFT's forces, with a negative curvature along its mode. DFT relaxations from its two sides gave the structures before and after it. Those could stop at 0.05 eV/Å, so either may be a shelf and no true minimum.", "top_above_the_reactants_eV": {"rev-vdW-DF2": 0.46, "r²SCAN+rVV10": 0.51, "optB88-vdW": 0.48, "RPBE": 0.34, "range": "0.17 eV, 38% of their mean size (0.05 eV without RPBE)"}, "reaction_energy_eV": {"rev-vdW-DF2": -0.56, "r²SCAN+rVV10": -0.59, "optB88-vdW": -0.55, "RPBE": -0.96, "range": "0.41 eV, 62% of their mean size (0.04 eV without RPBE)", "signs": "agree"}, "rates": {"about": "By transition-state theory, at kT/h over the highest in free energy of the top and the two sides, with no tunnelling, diffusion or count of equivalent paths. Where two fragments meet, a constant is per site, and is to be multiplied by both coverages. The adsorbate's atoms vibrate harmonically on a rigid slab, with imaginary modes and those under 50 cm⁻¹ raised to that, which understates the entropy of what is loosely bound.", "°C": [200, 300, 400], "forward": {"rev-vdW-DF2_zero_point_change_to_the_top_eV": -0.06, "rev-vdW-DF2_prefactor_over_the_top_at_300_°C_per_s": "1.5e+13", "log10_rate_constant_per_s": {"rev-vdW-DF2": [8.9, 9.7, 10.2], "r²SCAN+rVV10": [8.3, 9.2, 9.8], "optB88-vdW": [8.6, 9.5, 10.1], "RPBE": [10.2, 10.7, 11.1], "range": [1.9, 1.5, 1.3], "range_without_RPBE": [0.6, 0.5, 0.4]}}, "backward": {"rev-vdW-DF2_zero_point_change_to_the_top_eV": -0.07, "rev-vdW-DF2_prefactor_over_the_top_at_300_°C_per_s": "1.2e+12", "log10_rate_constant_per_s": {"rev-vdW-DF2": [1.9, 3.7, 4.9], "r²SCAN+rVV10": [1.0, 2.9, 4.3], "optB88-vdW": [1.8, 3.6, 4.9], "RPBE": [-1.1, 1.3, 2.9], "range": [3.0, 2.4, 2.0], "range_without_RPBE": [0.9, 0.8, 0.6]}}}, "in_rev-vdW-DF2": {"apart": {"SiHN(C(CH3)(NCH3))(CH3)*": "N to 1 Si; C to 1 Si; N to 1 Ni; Si to 2 Ni and 1 Si", "Me-amd*": "N to 1 Si (×2)", "SiH*": "Si to 2 Ni and 2 Si"}, "along_the_path": {"before": {"eV_against_the_top_on_the_structures_mesh": -0.3, "parting_N11–Si16_Å": 1.95, "bonded": "N to 1 Si (×2); C to 1 Ni; Si to 1 Ni and 2 Si"}, "top": {"eV_against_the_top_on_the_structures_mesh": 0.0, "parting_N11–Si16_Å": 2.62, "bonded": "N to 1 Si (×2); C to 1 Ni and 1 Si; Si to 1 Ni and 2 Si"}, "after": {"eV_against_the_top_on_the_structures_mesh": -0.18, "parting_N11–Si16_Å": 3.38, "bonded": "N to 1 Si (×2); C to 1 Ni and 1 Si; Si to 2 Ni and 2 Si"}}, "at_the_top": {"bonds_to_the_slab_Å": {"N5–Si(s)": [1.74], "C6–Ni(s)": [2.12], "C6–Si(s)": [2.43], "N11–Si(s)": [1.78], "Si16–Ni(s)": [2.22], "Si16–Si(s)": [2.32, 2.75]}, "own_bonds_Å": {"C1–N5": 1.45, "N5–C6": 1.47, "C6–C7": 1.52, "C6–N11": 1.5, "N11–C12": 1.49, "Si16–H17": 1.51}, "bader_charge_e": -1.32, "bader_charges_e": {"C1": 0.35, "N5": -1.39, "C6": 0.41, "C7": 0.02, "N11": -1.35, "C12": 0.29, "Si16": 0.9}, "work_function_eV": {"clean": 5.01, "with_it": 4.26}, "d_band_centre_of_the_bonded_atoms_when_clean_eV": -1.77, "largest_move_of_a_slab_atom_Å": 0.18, "wavenumbers_cm-1": "120i 77 113 133 157 170 205 244 255 270 283 295 310 335 336 406 499 555 568 605 657 760 795 973 1004 1045 1059 1084 1085 1131 1158 1182 1343 1379 1394 1413 1419 1425 1436 1443 1456 2048 2889 2899 2923 2951 2983 2986 2991 3007 3026", "structure_Å": "C1 0.00 0.00 2.85; H2 0.59 0.39 3.69; H3 -1.04 -0.14 3.18; H4 0.40 -0.99 2.58; N5 0.10 0.86 1.68; C6 -0.21 2.29 1.69; C7 -1.07 2.75 2.87; H8 -2.03 2.23 2.87; H9 -1.26 3.83 2.79; H10 -0.58 2.55 3.84; N11 1.07 3.06 1.61; C12 1.97 2.76 2.74; H13 1.52 3.07 3.69; H14 2.22 1.69 2.78; H15 2.91 3.32 2.62; Si16 1.74 5.58 1.30; H17 1.74 5.65 2.81; Si(s) -0.29 0.53 0.02; Ni(s) -1.55 2.41 0.05; Si(s) 1.91 3.14 0.04; Si(s) -0.19 5.86 0.03; Ni(s) 3.34 4.89 -0.07"}}, "run_times": ["a search for a fragment's poses with the learned potential PET-MAD (97 atoms): 587 s on 16 vCPUs (AMD EPYC).", "a search for a step's saddles with the learned potential PET-MAD (97 atoms): 1,464 s on 16 vCPUs (AMD EPYC).", "rev-vdW-DF2 search for a saddle and its ends in our DFT code, with the learned potential PET-MAD choosing the steps, 2 runs (97 atoms): 342 to 3,264 s each on 16 vCPUs (AMD EPYC).", "rev-vdW-DF2 relaxation of a slab in our DFT code (80 atoms): 40 s on 16 vCPUs (Intel Xeon).", "rev-vdW-DF2 single point on a slab in our DFT code, with a search for lower electronic states, 3 runs (80 to 97 atoms): 38 to 545 s each on 16 vCPUs (AMD EPYC, Intel Xeon).", "r²SCAN+rVV10 single point on a slab in our DFT code, with a search for lower electronic states, 2 runs (80 to 97 atoms): 163 to 477 s each on 16 vCPUs (AMD EPYC, Intel Xeon).", "optB88-vdW single point on a slab in our DFT code, with a search for lower electronic states, 2 runs (80 to 97 atoms): 35 to 126 s each on 16 vCPUs (AMD EPYC, Intel Xeon).", "RPBE single point on a slab in our DFT code, with a search for lower electronic states, 2 runs (80 to 97 atoms): 28 to 45 s each on 16 vCPUs (AMD EPYC, Intel Xeon).", "searches for saddles and their ends with a learned potential, and not DFT (97 atoms): 30 s on one shared H100.", "rev-vdW-DF2 force constants of an adsorbate by finite differences in our DFT code, 3 runs (97 atoms): 498 to 1,654 s each on 16 vCPUs (AMD EPYC, Intel Xeon)."]}